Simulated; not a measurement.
{"formula": "FeSbTe", "space_group": "P2_1/c", "property": "Mössbauer parameters", "of": {"nucleus": "121Sb"}, "method": {"name": "r²SCAN", "program": "dft", "known_error": "In our tests its isomer shifts missed 16 measured ones by 0.5 mm/s on average, and its quadrupole couplings missed 83 measured ones of various elements, three of them Sb's, by 10% in the median."}, "notes": ["The parameters are for atoms at rest. Velocities are for the γ ray of 37.13 keV. The coupling is eQVzz, for the ground level's tabulated quadrupole moment Q of −543 mb (Stone, IAEA, INDC(NDS)-0833, 2021).", "The isomer shift is against InSb, from the density at the nucleus by a straight line that is fitted to the measured shifts of 16 sites. In our tests that line put InSb itself at +0.47 mm/s, and not at zero. How well it ranks similar crystals hasn't been tested.", "Spin–orbit coupling is left out, which can move the gradients at and beside Sb and Te. In our tests it moved some heavy elements' by next to nothing, and Bi's in Bi₂Se₃ by over half.", "The remaining notes are on the crystal's structure and ground state.", "A crystal with this formula and space group has been made, but this one began from another, predicted structure, and needn't have the same arrangement of atoms."], "caution": "The crystal's structure or ground state is in some doubt; see the notes after the results.", "structure": {"cell": {"a": 6.491, "b": 6.371, "c": 6.554, "beta": 114.84}, "sites": [["Fe", "4e", 0.2305, -0.0004, 0.2154], ["Sb", "4e", 0.1474, 0.1504, 0.8387], ["Te", "4e", 0.3518, 0.6341, 0.1273]], "relaxed_in": "r²SCAN", "starting_structure": "a guess, made by putting other elements into a known structure and scaling its cell"}, "values": {"sites": {"Sb": {"isomer_shift_mm_per_s": -0.47, "quadrupole_coupling_mm_per_s": 14.29, "Vzz_1e21_V_per_m2": -32.6, "asymmetry": 0.7, "Vzz_axis": "at 35° to its shortest bond (to Fe)"}}}, "ground_state": {"method": "r²SCAN", "program": "dft", "energy_above_hull_meV_per_atom": 111, "magnetic_order": "none"}, "notes_on_the_results": {"notes": ["By Löwdin's projections, Sb's valence shell holds 1.71 s and 3.31 p electrons, of which the p orbital along the axis of Vzz holds 1.27 electrons, and the two across it 1.02 each on average. These counts move charge from anions to cations, so they compare only between sites with like neighbours, and to about 0.03 electron. In our tests such counts followed large changes of a gradient, but not always those of about 10%. In a few test crystals an s electron was worth about −19 mm/s of shift, and a p electron +1.", "The remaining notes are on the crystal's structure and ground state.", "Another structure of this formula, one from the Materials Project in space group P2_1/c too but with its atoms arranged differently, lies 28 meV per atom below the crystal.", "Without spin–orbit coupling, a narrow gap in r²SCAN of a compound of Sb, Te, Hg or Tl can be too wide as well as too narrow."]}, "run_times": {"this_property": ["r²SCAN single point with electric field gradients (12 atoms, 180 k-points): 48 s on 4 vCPUs (Intel Xeon).", "r²SCAN single point (12 atoms, 180 k-points): 72 s on 4 vCPUs (Intel Xeon).", "Together these used 8.0 vCPU-minutes."]}}